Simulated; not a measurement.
{"material": "amorphous Ta₇₁Zr₁₇Hf₁₂ oxide", "family": "amorphous high-κ oxides", "design": {"base": "Ta", "second": "Zr", "second_percent": 17, "third": "Hf", "third_percent": 12, "fourth": null, "fourth_percent": 0, "nitrogen": 0}, "nominal_atomic_percent": {"Hf": 3.58, "O": 70.19, "Ta": 21.16, "Zr": 5.07}, "method": "One cell of this glass, which learned potentials quenched from the melt and DFT then relaxed. One cell's values scatter about the glass's. Springs kept the hot anions from pairing. So fast a quench leaves more disorder than a real glass has, and the composition may really crystallise or unmix. VASP then calculated the cells in r²SCAN+rVV10 at one k-point, without spin. A cell counts as relaxed if no force is over 0.15 eV/Å. A learned potential proposes how the ions follow a strain or a field, and directions in which it slides are pinned. That can leave one cell's modulus a fifth too high. The moduli are Voigt's averages, an upper bound. Neighbours are counted within 1.32 times the cation's usual distance to its three nearest anions, and their means are over the cations. The mean bond length averages each kind of bond's median. The formation energy is from the elements' crystals and molecules, whose runs had their own cutoff and k-meshes, with no correction. The electrons' responses are plain r²SCAN's. The spectrum is of independent electrons on a finer mesh, with the empty bands raised by HSE06's shift. Tauc's line is fitted where α is 30,000 to 200,000 per cm, and no gap is given where it ends well below the cells' lowest transitions. The index is at 633 nm, from ε∞ in a finite field, with that spectrum's dispersion.", "check_against_measurements": {"summary": "Against measurements on dense films and bulk glasses of oxides and oxynitrides, this method's mean error, and its root-mean-square error in a change, were: density 1% low and 5% (45 cases); Young's modulus 18% low and 21% (29 cases); index 1% high and 3% (34 cases); dielectric constant κ 3% low and 37% (76 cases); Tauc gap 13% low and 23% (31 cases, and 1 with no value). Over amorphous materials of all sorts, they were 1% high and 2% for 50 bond lengths, and 1% high and 13% for 53 coordination numbers. No formation energy or thermal conductivity was compared.", "properties": {"density": {"bar": "met", "least_change_taken_as_resolved": "12%"}, "Young's modulus": {"bar": "missed, with an error in a change of 21% (23% among films), against a bar of 11% and 64% for predicting no change", "least_change_taken_as_resolved": "26%"}, "refractive index": {"bar": "missed, with an error in a change of 4.1% among films, against a bar of 3.5% and 19% for predicting no change", "least_change_taken_as_resolved": "7%"}, "dielectric constant κ": {"bar": "missed, with an error in a change of 37% (45% among films), against a bar of 15% and 90% for predicting no change", "least_change_taken_as_resolved": "57%"}, "Tauc gap": {"bar": "missed, with an error in a change of 23%, against a bar of 9% and 39% for predicting no change", "least_change_taken_as_resolved": "26%"}, "mean bond length": {"bar": "missed, with an error in a change of 2.7% among films, against a bar of 2% and 22% for predicting no change", "least_change_taken_as_resolved": "4%"}, "mean coordination number": {"bar": "missed, with an error in a change of 13% (15% among films), against a bar of 10% and 69% for predicting no change", "least_change_taken_as_resolved": "17%"}}}, "atoms_in_the_cell": {"Hf": 4, "O": 68, "Ta": 20, "Zr": 5}, "density_g_per_cm3": 7.635, "youngs_modulus_gpa": 116.775, "mean_coordination": 6.034, "mean_bond_length_angstrom": 2.023, "formation_energy_ev_per_atom": -3.217, "static_dielectric_constant": 19.069, "refractive_index": 2.138, "tauc_gap_ev": 4.699, "bulk_modulus_gpa": 87.755, "shear_modulus_gpa": 45.679, "electronic_dielectric_constant": 4.391, "hse06_gap_between_levels_at_gamma_ev": 4.56, "failures": [], "structure_from_the_learned_potential": {"cubic_cell_side_angstrom": 10.864, "positions_angstrom": {"Hf": [[6.179, 5.265, 1.944], [0.566, 3.125, 5.449], [8.33, 3.534, 10.166], [2.191, 5.357, 8.197]], "O": [[3.313, 5.896, 4.084], [3.74, 8.723, 5.906], [7.491, 0.602, 6.938], [7.563, 7.051, 1.365], [9.887, 10.138, 0.073], [0.363, 1.635, 4.054], [10.185, 4.977, 1.85], [9.024, 8.812, 6.386], [4.038, 10.171, 10.629], [10.043, 2.011, 10.805], [9.013, 2.036, 2.405], [1.594, 4.287, 3.913], [6.181, 8.779, 0.23], [8.121, 2.554, 8.446], [5.493, 1.976, 6.853], [8.25, 0.418, 4.449], [4.418, 4.144, 1.68], [7.687, 5.33, 9.335], [1.215, 6.379, 9.544], [6.742, 10.672, 9.123], [3.713, 3.147, 5.331], [7.493, 1.453, 10.813], [2.848, 10.839, 4.78], [3.709, 8.661, 8.501], [10.231, 10.554, 2.314], [1.411, 7.3, 6.355], [1.524, 9.389, 10.279], [8.169, 8.469, 9.168], [5.795, 5.877, 10.83], [1.422, 3.582, 8.662], [5.174, 0.919, 4.536], [6.152, 4.605, 7.209], [1.323, 1.006, 9.192], [6.071, 7.093, 8.68], [2.13, 7.974, 4.003], [1.502, 9.894, 7.602], [2.496, 2.123, 0.193], [1.416, 4.398, 0.497], [6.098, 3.419, 9.665], [2.029, 10.216, 1.995], [3.729, 0.36, 7.651], [10.554, 6.524, 4.227], [10.167, 4.35, 10.049], [7.891, 8.437, 3.622], [9.814, 3.853, 4.52], [10.343, 2.32, 6.958], [5.406, 4.532, 3.837], [6.355, 9.083, 6.991], [0.086, 10.751, 5.877], [3.772, 4.386, 9.455], [8.247, 6.374, 5.73], [1.362, 4.874, 6.332], [1.874, 1.775, 6.47], [7.304, 3.088, 5.046], [4.986, 9.431, 2.942], [4.018, 6.107, 7.695], [9.375, 6.755, 10.558], [5.029, 1.115, 1.394], [7.733, 5.254, 3.404], [3.104, 2.183, 2.94], [0.534, 7.577, 1.272], [7.634, 4.002, 1.197], [9.592, 10.754, 8.302], [5.465, 7.053, 2.673], [5.461, 6.879, 5.538], [7.347, 10.424, 1.603], [4.992, 1.355, 9.729], [10.614, 9.093, 4.319]], "Ta": [[6.833, 1.375, 5.316], [6.493, 1.681, 8.478], [2.827, 10.196, 9.1], [8.072, 9.676, 7.785], [9.15, 7.727, 4.825], [6.637, 8.582, 2.132], [0.247, 0.75, 7.632], [3.644, 1.289, 6.024], [0.599, 9.417, 1.008], [10.107, 0.19, 4.141], [0.118, 5.908, 0.189], [0.909, 2.91, 10.301], [8.965, 0.715, 0.964], [5.506, 5.187, 8.885], [7.495, 7.024, 10.244], [1.452, 6.186, 4.776], [9.037, 3.977, 2.838], [5.829, 10.786, 0.062], [3.545, 3.898, 3.611], [4.932, 7.889, 7.225]], "Zr": [[4.256, 2.908, 0.069], [3.634, 0.293, 2.771], [6.701, 5.119, 5.362], [4.18, 7.763, 4.132], [1.58, 9.231, 5.648]]}}, "structure_relaxed_by_dft": {"cubic_cell_side_angstrom": 10.852, "positions_angstrom": {"Hf": [[6.173, 5.254, 1.956], [0.636, 3.17, 5.486], [8.301, 3.517, 10.196], [2.216, 5.295, 8.24]], "O": [[3.311, 5.919, 4.112], [3.672, 8.66, 5.919], [7.458, 0.606, 6.924], [7.535, 7.004, 1.377], [9.796, 9.998, 0.145], [0.455, 1.703, 4.086], [10.145, 4.893, 1.852], [9.035, 8.835, 6.359], [4.048, 10.161, 10.606], [10.033, 1.968, 10.834], [9.047, 1.941, 2.521], [1.582, 4.336, 3.893], [6.223, 8.76, 0.205], [8.136, 2.538, 8.472], [5.485, 2.006, 6.818], [8.234, 0.391, 4.463], [4.38, 4.176, 1.681], [7.68, 5.305, 9.339], [1.207, 6.331, 9.545], [6.769, 10.662, 9.122], [3.633, 3.157, 5.331], [7.486, 1.452, 10.827], [2.842, 10.836, 4.769], [3.685, 8.643, 8.502], [10.381, 10.664, 2.253], [1.148, 7.391, 6.264], [1.499, 9.383, 10.259], [8.182, 8.402, 9.1], [5.788, 5.843, 10.823], [1.4, 3.54, 8.647], [5.152, 0.919, 4.514], [6.187, 4.592, 7.206], [1.279, 1.001, 9.204], [6.054, 7.082, 8.675], [2.108, 7.989, 3.977], [1.489, 9.934, 7.565], [2.515, 2.095, 0.19], [1.419, 4.351, 0.525], [6.101, 3.411, 9.67], [2.087, 10.154, 1.972], [3.741, 0.365, 7.65], [10.525, 6.532, 4.102], [10.162, 4.299, 10.048], [7.89, 8.429, 3.6], [9.845, 3.884, 4.56], [10.32, 2.344, 6.926], [5.392, 4.534, 3.852], [6.328, 9.09, 6.995], [0.009, 10.772, 5.842], [3.775, 4.341, 9.434], [8.263, 6.403, 5.705], [1.435, 4.935, 6.333], [1.866, 1.757, 6.504], [7.322, 3.091, 4.97], [4.989, 9.428, 2.938], [4.014, 6.093, 7.699], [9.365, 6.721, 10.6], [5.037, 1.129, 1.38], [7.726, 5.26, 3.407], [3.119, 2.199, 2.929], [0.58, 7.508, 1.287], [7.6, 3.932, 1.25], [9.566, 10.759, 8.319], [5.444, 7.045, 2.663], [5.467, 6.888, 5.524], [7.332, 10.41, 1.601], [5.012, 1.348, 9.708], [10.578, 9.166, 4.209]], "Ta": [[6.823, 1.377, 5.28], [6.498, 1.681, 8.446], [2.814, 10.187, 9.08], [8.073, 9.664, 7.76], [9.184, 7.753, 4.788], [6.629, 8.556, 2.132], [0.225, 0.769, 7.608], [3.643, 1.297, 6.009], [0.618, 9.358, 1.026], [10.104, 0.314, 4.068], [0.125, 5.856, 0.216], [0.901, 2.863, 10.296], [8.96, 0.667, 0.975], [5.507, 5.174, 8.874], [7.494, 7.007, 10.235], [1.423, 6.233, 4.739], [9.012, 3.928, 2.901], [5.843, 10.766, 0.049], [3.527, 3.932, 3.596], [4.917, 7.878, 7.216]], "Zr": [[4.277, 2.877, 0.101], [3.639, 0.308, 2.759], [6.723, 5.146, 5.362], [4.164, 7.785, 4.121], [1.507, 9.275, 5.601]]}}, "run_times": ["melt and quench on the learned potential PET-MAD-S 1.6 (with VASP's single points, to correct its pressure), 6 runs (97 to 104 atoms): 7,188 to 8,167 s each on 4 vCPUs (AMD EPYC).", "r²SCAN+rVV10 relaxation in VASP, 6 runs (97 to 104 atoms): 463 to 1,529 s each on 16 vCPUs (AMD EPYC, Intel Xeon).", "r²SCAN response to a field in VASP, 4 runs (97 to 104 atoms): 1,537 to 3,629 s each on 16 vCPUs (AMD EPYC, Intel Xeon).", "r²SCAN+rVV10 force constants in VASP, 4 runs (97 to 104 atoms): 572 to 1,740 s each on 16 vCPUs (AMD EPYC).", "r²SCAN+rVV10 elastic constants in VASP, 6 runs (97 to 104 atoms): 1,042 to 1,625 s each on 16 vCPUs (AMD EPYC).", "HSE06 levels in VASP, 4 runs (97 to 104 atoms): 313 to 754 s each on 16 vCPUs (AMD EPYC).", "r²SCAN optical spectrum in VASP, 4 runs (97 to 104 atoms): 619 to 1,397 s each on 16 vCPUs (AMD EPYC).", "r²SCAN response to a field in VASP (again, by damped steps, as the Born charges had missed their sum rule) (97 atoms): 3,913 s on 16 vCPUs (AMD EPYC)."]}